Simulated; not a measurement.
{"formula": "Cs2InTiI6", "space_group": "C2/m", "property": "magnetic ground state among collinear orders", "method": {"name": "r²SCAN+U+rVV10 (U = 1.4 eV on Ti)", "program": "dft", "known_error": "On oxides and halides with a U in our tests, it told rightly whether a magnet has a net moment or is an antiferromagnet in 158 of 184, missed measured ordered moments by 0.3 μB on average, and gave an order to 10 of 11 that really have none. Its competing phases and elements may have used any of our builds. Put on one zero, their energies agreed within 0.13 meV per atom in nine of ten, but about one magnetic run in fifty ended in another state."}, "notes": ["The moments are spins alone, and a site's is that within a sphere whose radius is about 0.4 of its atom's shortest bond.", "The values with spin–orbit coupling rest on a further run, with no atom moved and the spins started along c. All the others leave it out.", "The crystal's structure is within 0.1 Å of space group I4/m.", "In our tests on five chlorides and bromides, the gap in r²SCAN with a U was up to 1.5 eV too narrow.", "A U can give moments to a compound with one d electron that really has none, as it does the metal SrVO₃, and VO₂, whose ions really pair.", "With a U, an order of the d orbitals can distort a crystal far more than it really does."], "caution": "Some of these results are doubtful; see the notes after them.", "values": {"magnetic_order": "antiferromagnetic", "kind_of_order_is_decided_in_this_method": true, "net_moment_μB_per_formula_unit": 0.0, "site_moments_μB": {"Ti": [1.0, -1.0]}, "with_spin_orbit": {"sizes_of_spin_moments_μB": {"Ti": 1.0}}, "without_it_on_the_same_k_points": {"sizes_of_spin_moments_μB": {"Ti": 1.0}}, "list_of_orders": [{"order": "the ground state's order (spins opposed in none of the Ti–Ti pairs at 8.40 Å, all at 8.43 Å and half at 8.57 Å)", "energy_meV_per_magnetic_atom": -3.4}, {"order": "spins opposed in all of the Ti–Ti pairs at 8.40 Å, none at 8.43 Å and half at 8.57 Å", "energy_meV_per_magnetic_atom": -3.3}, {"order": "spins opposed in all of the Ti–Ti pairs at 8.40 Å, all at 8.43 Å and all at 8.57 Å", "energy_meV_per_magnetic_atom": -1.2}, {"order": "spins opposed in none of the Ti–Ti pairs at 8.40 Å, none at 8.43 Å and all at 8.57 Å", "energy_meV_per_magnetic_atom": -0.8}, {"order": "parallel spins", "energy_meV_per_magnetic_atom": 0}]}, "structure": {"cell": {"a": 11.883, "b": 12.339, "c": 8.4, "beta": 134.82}, "sites": [["Cs", "4g", 0, 0.2501, 0], ["In", "2c", 0, 0, 0.5], ["Ti", "2d", 0, 0.5, 0.5], ["I", "4h", 0, 0.2671, 0.5], ["I", "4i", 0.219, 0, 0.4014], ["I", "4i", 0.3162, 0, 0.0356]], "relaxed_in": "r²SCAN+U+rVV10 (U = 1.4 eV on Ti)", "starting_structure": "a calculated one from the Open Quantum Materials Database"}, "ground_state": {"method": "r²SCAN+U+rVV10", "program": "dft", "energy_above_hull_meV_per_atom": 38}, "notes_on_the_results": {"notes": ["By their coarse meshes of k-points, the list's energies can be several meV off.", "The crystal's relaxation began in space group Fm-3m with 10 atoms in the primitive cell, and didn't keep that symmetry.", "Spins are parallel out to 8.40 Å, and opposed in all of the Ti–Ti pairs at 8.43 Å and in half at 8.57 Å. The spins form alternating (1 −1 0) layers, 7.0 Å apart. In the usual cubic axes of the undistorted crystal, they are (111) layers. With its spins parallel, the net moment is 1.00 μB per formula unit, which counts the spin outside the spheres too.", "This is the lowest state found from seven collinear starts. The list's distances and energies, per Ti, are from rougher runs with fewer k-points, on the structure relaxed from parallel spins. With the full k-points, and relaxed only where that promised a gain, this state lies 2.8 meV per Ti below parallel spins. Relaxing this order promised next to no gain, so its structure is the one to which the parallel start relaxed. The list leaves out further states, from −0.7 up.", "The electrons with a U may settle in several states, and this is the lowest that a search found in this cell. The orbitals with a U have less symmetry than the starting structure, and the atoms were free to follow. A run that starts from free atoms' orbitals, with high parallel spins, ends instead in a metal. That lies 61 meV per atom above the lowest state that a search of the orbitals finds, with both on a starting guess that a learned potential had relaxed and DFT hadn't."]}}